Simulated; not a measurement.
{"formula": "TlNpTaO6", "space_group": "Imma", "property": "electric field gradients and quadrupole couplings", "method": {"name": "r²SCAN+U (U = 1 eV on Np)", "program": "dft", "known_error": "In our tests on 74 crystals, none a known magnet or with a U, 83 quadrupole couplings lay typically 10% from the measured ones, but small ones can be far off, and in four salts with nearly degenerate d orbitals Fe's Mössbauer splittings were mostly 1.6 to 3 times too large."}, "notes": ["The gradients are for atoms at rest. Vzz is the tensor's principal value of largest size. A coupling is the size of eQVzz/h, for the isotope's tabulated quadrupole moment Q (Stone, IAEA, INDC(NDS)-0833, 2021). A site's number counts its element's sites in the structure's order.", "Spin–orbit coupling is left out, which can move the gradients at and beside Tl, Np and Ta. In our tests it moved some heavy elements' by next to nothing, and Bi's in Bi₂Se₃ by over half.", "We haven't compared a gradient at Tl with measurement, so the known error doesn't cover it.", "The gradients are those of the magnetic state, whose order, uneven filling of the orbitals or slight distortion can give a site a gradient or an asymmetry that the structure's symmetry forbids. Where it makes a site's atoms differ, the largest is given. An NQR line leaves out the hyperfine field of that order, which would split it.", "The remaining notes are on the crystal's structure and ground state.", "The ground state's moments on neptunium are the spins alone, without the orbital moments that spin–orbit coupling brings. The real moments on neptunium, and their order, may be quite different, or they may vanish.", "With spin–orbit coupling a gap in r²SCAN+U is usually too narrow, so it needn't be nearer the real one than the gap without.", "r²SCAN+U can choose the wrong magnetic order, or give one to a crystal that really has none."], "caution": "Some of these results are doubtful; see the notes after them.", "structure": {"cell": {"a": 7.426, "b": 7.793, "c": 10.687}, "sites": [["Tl", "4e", 0, 0.25, 0.5625], ["Np", "4a", 0, 0, 0], ["Ta", "4c", 0.25, 0.25, 0.25], ["O", "4e", 0, 0.25, 0.3085], ["O", "4e", 0, 0.25, 0.9302], ["O", "16j", 0.1969, 0.0697, 0.1239]], "relaxed_in": "r²SCAN+U (U = 1 eV on Np)", "starting_structure": "a calculated one from the Alexandria database"}, "values": {"sites": {"Tl": {"Vzz_1e21_V_per_m2": -11.4, "asymmetry": 0.36}, "Np": {"Vzz_1e21_V_per_m2": null}, "Ta": {"Vzz_1e21_V_per_m2": -14.5, "asymmetry": 0.13, "isotope": "181Ta", "quadrupole_coupling_size_MHz": 1111, "highest_NQR_line_MHz": 238}, "O1": {"Vzz_1e21_V_per_m2": -1.17, "asymmetry": 0.48, "Vzz_axis": "along b", "isotope": "17O", "quadrupole_coupling_size_MHz": 0.723, "highest_NQR_line_MHz": 0.208}, "O2": {"Vzz_1e21_V_per_m2": 3.82, "asymmetry": 0.2, "Vzz_axis": "along b", "isotope": "17O", "quadrupole_coupling_size_MHz": 2.36, "highest_NQR_line_MHz": 0.703}, "O3": {"Vzz_1e21_V_per_m2": 3.11, "asymmetry": 0.22, "Vzz_axis": "towards a neighbouring Np", "isotope": "17O", "quadrupole_coupling_size_MHz": 1.93, "highest_NQR_line_MHz": 0.572}}}, "ground_state": {"method": "r²SCAN+U", "program": "dft", "energy_above_hull_meV_per_atom": 58, "magnetic_order": "antiferromagnetic"}, "notes_on_the_results": {"notes": ["In 10²¹ V/m², Vzz comes out as +8.89 (asymmetry 0.91) at Np. That isn't given as a value, since the f shell may be partly filled, and this calculation can't be relied on for which of its orbitals are filled.", "By Löwdin's projections, O1's p orbital along the axis of Vzz holds 1.68 electrons, and the two across it 1.64 each on average; O2's p orbital along the axis of Vzz holds 1.46 electrons, and the two across it 1.61 each on average; O3's p orbital along the axis of Vzz holds 1.52 electrons, and the two across it 1.64 each on average. These counts move charge from anions to cations, so they compare only between sites with like neighbours, and to about 0.03 electron. In our tests an imbalance of under 0.2 electron followed the gradient poorly.", "Where the asymmetry is near 1, Vzz's sign and axis say little.", "The remaining notes are on the crystal's structure and ground state.", "The electrons with a U may settle in several states, and this is the lowest that a search found in this cell.", "The ground state's band edges weren't searched for again with spin–orbit coupling, so its gap with that may be too wide."]}, "run_times": {"this_property": ["r²SCAN+U single point with electric field gradients (36 atoms, 64 k-points, spin-polarised): 51 s on 16 vCPUs (Intel Xeon).", "r²SCAN+U single point (36 atoms, 64 k-points, spin-polarised): 73 s on 16 vCPUs (Intel Xeon).", "Together these used 33 vCPU-minutes."]}}